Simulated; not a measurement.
{"formula": "ScUS4", "space_group": "C2/m", "property": "one free layer's structure and bands, and the energy to peel it off the crystal", "method": {"name": "r²SCAN+rVV10, with HSE06 for the gap that is marked so", "program": "dft", "known_error": "Layers with moments or a Hubbard U are all but untested against measurement, and in our tests of r²SCAN+rVV10 on others its exfoliation energies lay within the wide scatter of measurements for three crystals and 35% under the one measurement for a fourth, the gaps of 11 monolayers were on average a fifth narrower than tunnelling spectra give on a substrate (which itself narrows them), and the ionisation energies of three dichalcogenides were within 0.15 eV of the usual values on a substrate, so that with the narrow gaps their affinities came out 0.4 to 0.6 eV too large, while wide-gap BN's ionisation energy was 1.5 eV too small. Those tests were all without HSE06."}, "notes": ["The gap is called direct or indirect in the zone of the layer's magnetic cell.", "The f electrons may fill other orbitals in each run in HSE06 or with spin–orbit coupling, which isn't checked, so those gaps are less sure.", "The layer's other figures leave out spin–orbit coupling.", "The free layer keeps the order of spins that it has within the crystal, and no other was tried.", "The shortest contact between the crystal's layers is S–S.", "The layer was relaxed with about 14 Å of vacuum between its images, keeping its symmetry, and wasn't tested for distortions or unstable vibrations. Its cell is converged to about 0.3% by its stress, with any steps made between relaxations in fixed cells.", "The space group and the ground state are the bulk crystal's, as are the sizes of the errors in the later notes, though their warnings about the method hold for the layer too.", "The remaining notes are on the crystal's structure and ground state.", "A partly filled 5f shell has several states in r²SCAN, and a calculation can end in one that is up to 0.1 eV per atom above the lowest, with another gap and another ranking of the magnetic orders.", "The ground state's moments on uranium are the spins alone, without the orbital moments that spin–orbit coupling brings. The real moments on uranium, and their order, may be quite different, or they may vanish.", "r²SCAN puts the filled 5f levels of uranium too high and the empty ones too low, so the real gap may be much wider than r²SCAN's.", "With spin–orbit coupling a gap in r²SCAN+rVV10 is usually too narrow, so it needn't be nearer the real one than the gap without.", "r²SCAN+rVV10 can choose the wrong magnetic order, or give one to a crystal that really has none."], "caution": "Some of these results are doubtful; see the notes after them.", "values": {"exfoliation_energy_meV_per_Å2": 15.7, "exfoliation_energy_meV_per_atom": 67, "layer_band_gap_eV": 1.1, "layer_gap_is_direct": true, "layer_valence_top_at": "S", "layer_conduction_bottom_at": "S", "layer_band_gap_hse06_eV": 2.21, "layer_band_gap_with_spin_orbit_eV": 0.86, "layer_ionisation_energy_eV": 6.62, "layer_electron_affinity_eV": 5.53, "layer_magnetic_order": "antiferromagnetic", "layer_thickness_between_outermost_nuclei_Å": 2.81, "layer_strain_when_freed_percent": 0.0, "layer_spacing_in_the_crystal_Å": 5.81, "shortest_contact_between_layers_Å": 3.72}, "structure": {"free_layer": {"layer_group_in_its_standard_setting": "p2/m11", "cell": {"a": 6.523, "b": 7.803, "gamma": 90.0}, "columns": ["element", "x", "y", "height_Å", "moment_within_its_sphere_μB"], "atoms": [["Sc", 0.5, 0.25, 0.0, 0.0], ["Sc", 0.5, 0.75, 0.0, 0.0], ["U", 0.0, 0.0, 0.0, 1.18], ["U", 0.0, 0.5, 0.0, -1.18], ["S", 0.1682, 0.25, -1.407, 0.0], ["S", 0.1682, 0.75, -1.407, 0.0], ["S", 0.666, 0.0, -1.353, -0.05], ["S", 0.666, 0.5, -1.353, 0.05], ["S", 0.334, 0.0, 1.353, -0.05], ["S", 0.334, 0.5, 1.353, 0.05], ["S", 0.8318, 0.25, 1.407, 0.0], ["S", 0.8318, 0.75, 1.407, 0.0]], "relaxed_in": "r²SCAN+rVV10"}, "bulk_crystal": {"cell": {"a": 13.365, "b": 3.901, "c": 6.523, "beta": 119.55}, "sites": [["Sc", "2a", 0, 0, 0], ["U", "2d", 0, 0.5, 0.5], ["S", "4i", 0.1211, 0, 0.7905], ["S", "4i", 0.3836, 0, 0.7164]], "relaxed_in": "r²SCAN+rVV10", "starting_structure": "a calculated one from the Alexandria database"}}, "ground_state": {"method": "r²SCAN+rVV10", "program": "dft", "energy_above_hull_meV_per_atom": 72, "magnetic_order": "antiferromagnetic"}, "notes_on_the_results": {"notes": ["Where the edges lie is less sure than the gap, since other valleys may come close.", "In HSE06, by the DFT code, at the same positions and without spin–orbit coupling, the layer's gap is 2.21 eV. The crystal's gap in HSE06 is 1.92 eV.", "In the DFT code's r²SCAN+rVV10, the layer's gap is 0.86 eV with spin–orbit coupling and 1.10 eV without. The run with the coupling was started with the spins along the layer's normal.", "The cell given is the layer's magnetic one, with 2 times the area of its chemical cell.", "The layer keeps about the crystal's gap, which suggests that its f electrons fill the same orbitals. If they don't, the exfoliation energy may be far off."]}, "run_times": {"this_property": ["r²SCAN+rVV10 single point, 7 runs (12 atoms, 60 k-points, spin-polarised): 10 to 16 s each on 16 vCPUs (AMD EPYC), summing to 88 s.", "r²SCAN+rVV10 single point, 2 runs (12 atoms, 12 k-points, spin-polarised, cell with vacuum): 16 to 19 s each on 4 vCPUs (AMD EPYC).", "r²SCAN+rVV10 relaxation in a fixed cell, 3 runs (12 atoms, 12 k-points, spin-polarised, cell with vacuum): from 14 s (2 steps) to 20 s (5 steps) on 16 vCPUs, summing to 53 s.", "r²SCAN+rVV10 single point with band energies, 5 runs (12 atoms, spin-polarised, cell with vacuum): from 13 s (8 k-points, bands at 12 k-points) to 28 s (12 k-points, bands at 47 k-points) on 16 vCPUs, summing to 2.0 min.", "HSE06 single point with band energies, 2 runs (12 atoms, 8 k-points, bands at 1 k-point, spin-polarised, cell with vacuum): 4.0 to 5.8 min each on 32 vCPUs.", "HSE06 single point with band energies, 2 runs (12 atoms, 24 k-points, bands at 2 k-points, spin-polarised): 3.2 to 4.4 min each on 16 vCPUs.", "PBEsol+U single point, 4 runs (12 atoms, spin-polarised): from 15 s to 21 s (both of those: 4 k-points, cell with vacuum) on 4 vCPUs, summing to 72 s.", "PBEsol+U search for the lowest filling of the orbitals, 2 runs (12 atoms, spin-polarised, light settings): 12 s (12 k-points) and 18 s (4 k-points, cell with vacuum) on 4 vCPUs.", "r²SCAN+rVV10+SOC single point with band energies, 2 runs (12 atoms, 8 k-points, cell with vacuum): 49 s (bands at 12 k-points) and 86 s (with a search for the band edges over many further k-points) on 16 vCPUs (Intel Xeon).", "Together these used 9.1 vCPU-hours."]}}